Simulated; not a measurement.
{"formula": "ZnWO4", "space_group": "C2/c", "property": "vacancy", "of": {"defect": "W vacancy", "charge": 0}, "method": {"name": "r²SCAN+rVV10 supercell, relaxed in a fixed cell", "program": "dft", "known_error": "In 25 pure metals the vacancy's energy was 0.3 eV from the measured one on average and up to 1.1 eV off, and five vacancies other than O's in compounds with a gap were 0.2 to 1.1 eV too low; no alloy or metallic compound was checked, and of magnetic compounds only two oxides, whose O vacancies were 0.3 and 0.9 eV too high."}, "notes": ["It is in a supercell of 84 atoms that repeats every 10.0 Å.", "In the compound the chemical potential of W is at most its element's, and wherever it is lower, the vacancy costs less by as much.", "Only the neutral defect was calculated, though in a crystal with a gap a charged one may cost less.", "The values leave out spin–orbit coupling.", "The remaining notes are on the crystal's structure and ground state.", "In a wide-gap oxide of Ti, V, Nb, Ta, Mo or W, the gap in r²SCAN+rVV10 is typically 0 to 15% below the measured edge of absorption, by our tests."], "caution": "Some of these results are doubtful; see the notes after them.", "values": {"formation_energy_with_its_atom_put_in_its_element_eV": 12.83, "element_as": "bcc W (space group Im-3m)", "change_of_net_moment_muB": 0.0}, "structure": {"cell": {"a": 6.424, "b": 12.383, "c": 4.757, "beta": 131.7}, "sites": [["Zn", "4e", 0, 0.119, 0.25], ["W", "4e", 0, 0.5914, 0.25], ["O", "8f", 0.2251, 0.4551, 0.2557], ["O", "8f", 0.2282, 0.3222, 0.7672]], "relaxed_in": "r²SCAN+rVV10", "starting_structure": "a calculated one from the Alexandria database"}, "ground_state": {"method": "r²SCAN+rVV10", "program": "dft", "energy_above_hull_meV_per_atom": 67, "magnetic_order": "none"}, "notes_on_the_results": {"notes": ["With no atom moved, it would take 22.35 eV in a run without spin, and perhaps far less with spin.", "Relaxing moves the nearest atoms: 4 O by between 1.23 Å inwards and 0.24 Å outwards. That counts only the distance from the site, and the whole move is up to 1.79 Å. The distances that shorten by 0.4 Å or more, to under 3.6 Å, are 1 O–O from 2.86 to 1.34 Å, 2 O–Zn from 3.12 to 2.03 Å, 2 O–O from 2.78 to 1.49 Å, 2 O–Zn from 2.70 to 2.25 Å, 1 W–Zn from 4.30 to 3.41 Å, 1 Zn–Zn from 4.04 to 3.37 Å and 18 more, which may include new bonds. Further out, 2 Zn move by 0.8 to 0.9 Å.", "The crystal's gap in r²SCAN+rVV10 is 3.52 eV, and the vacancy leaves no level deep in it, and no free electrons or holes. Its filled levels lie up to about 0.3 eV above the valence band.", "A learned potential (PET-OMat) gave DFT its first guess. It also pushed the atoms around this vacancy to look for other minima, and the lowest that it reached in that way led DFT to a higher form. Nine further starting structures for DFT had a new bond or two between the vacancy's anions, or one anion moved into the empty site. One of the first kind gave the lowest form, though those anions moved apart again. Also relaxed: the same site from the undistorted crystal, 0.02 eV higher (its largest move is O's 1.31 Å and its shortest new contact is O–O at 1.35 Å); the same site from a starting structure with an anion in the empty site, 0.13 eV higher (its largest move is O's 1.92 Å and its shortest new contact is O–O at 1.25 Å); the same site from a pushed guess, 0.37 eV higher (its largest move is O's 2.04 Å and its shortest new contact is O–O at 1.25 Å); the same site from a starting structure with an anion in the empty site, 0.41 eV higher; the same site from a starting structure with bonded anions, 1.16 eV higher; the same site from a starting structure with an anion in the empty site, 1.67 eV higher; the same site from a starting structure with bonded anions, 1.76 eV higher; the same site from a starting structure with bonded anions, 3.47 eV higher.", "The remaining notes are on the crystal's structure and ground state.", "The crystal lies 67 meV per atom above another structure of this formula, a measured one (COD 1520641) in space group P2/c."]}, "run_times": {"this_property": ["The learned potential PET-OMat, relaxations of a supercell with a vacancy (83 atoms, 1 defect position): 2.5 min on 16 vCPUs (Intel Xeon).", "r²SCAN+rVV10 relaxation in a fixed cell, 15 runs (9 k-points): from 93 s (84 atoms, 9 steps) to 7.0 min (83 atoms, 29 steps) on 16 vCPUs, summing to 49 min.", "r²SCAN+rVV10 single point, 24 runs (83 atoms): from 33 s to 2.2 min (both of those: 9 k-points, spin-polarised) on 16 vCPUs, summing to 24 min.", "r²SCAN+rVV10 single point, 2 runs (12 atoms): 13 s (63 k-points) and 23 s (126 k-points) on 4 vCPUs (Intel Xeon).", "Together these used 20 vCPU-hours.", "Its runs, timed or not, include those on the perfect crystal, but not any shared ones behind its element's energy."]}}